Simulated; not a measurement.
{"formula": "Li2MgBr4", "space_group": "Cmmm", "property": "surface energy and band edges", "of": {"face": "(0 1 0)", "termination": "half a plane of MgBr2, with Br at 2.67 Å beneath it as cut"}, "method": {"name": "r²SCAN on a slab, with HSE06 for the band edges that are marked so", "program": "dft", "known_error": "In our tests on ten faces, ionisation energies were on average 0.4 eV off in HSE06 and 0.8 in r²SCAN, and up to 1.1 and 1.7 too low (MgO), and seven faces' affinities 0.3 and 0.4 eV off on average, and up to 0.9 and 1.2; the surface energy is untested."}, "notes": ["The cut leaves half of one plane on each side, and a face that ends in a whole plane can have very different values.", "The cut breaks 6.6 Li–Br (2.76 Å) and 3.3 Mg–Br (2.67 Å) bonds per nm², for the two new faces together.", "The slab is bare and stoichiometric. A learned potential (PET-OMat) chose its cut and starting positions, from which r²SCAN relaxed it, with its middle held. A reconstruction may have been missed.", "The remaining notes are on the crystal's structure and ground state.", "The gap of a halide in r²SCAN is typically 25 to 35% too narrow, by our tests."], "caution": "The crystal's structure or ground state is in some doubt; see the notes after the results.", "values": {"surface_energy_J_per_m2": 0.17, "ionisation_energy_eV": 7.28, "electron_affinity_eV": 1.87, "ionisation_energy_hse06_eV": 7.72, "electron_affinity_hse06_eV": 1.92, "gap_at_face_eV": 5.41, "tensile_surface_stress_averaged_over_directions_N_per_m": 0.4, "outer_atoms_move_out_from_slab_middle_A": {"Br": 0.04, "Mg": -0.28}}, "structure": {"cell": {"a": 7.791, "b": 11.025, "c": 3.864}, "sites": [["Li", "4e", 0.25, 0.25, 0], ["Mg", "2c", 0.5, 0, 0.5], ["Br", "4g", 0.2615, 0, 0], ["Br", "4j", 0, 0.2579, 0.5]], "relaxed_in": "r²SCAN", "starting_structure": "a calculated one from the Materials Project", "slab": {"atoms": 56, "thickness_A": 22.1, "surface_cell": {"a": 3.86, "b": 15.58, "gamma": 90.0}}}, "ground_state": {"method": "r²SCAN", "program": "dft", "energy_above_hull_meV_per_atom": 2, "magnetic_order": "none"}, "notes_on_the_results": {"notes": ["Another cut of this face gives 0.18 J/m², as the mean of its two sides.", "The remaining notes are on the crystal's structure and ground state.", "Learned potentials relaxed some other structures of this formula and put them higher, and DFT didn't calculate them, so one may still be lower."]}, "run_times": {"this_property": ["The learned potential PET-OMat, first guess at the structure, which DFT may not use (7 atoms): 13 s on 4 vCPUs (Intel Xeon).", "The learned potential PET-OMat, screening and relaxations of candidate slabs, 3 runs (at most 128 atoms): from 48 s (1 face) to 6.6 min (13 faces) on 16 vCPUs, summing to 8.6 min.", "r²SCAN relaxation in a fixed cell, 8 runs (cell with vacuum): from 15 s (28 atoms, 15 k-points, 4 steps) to 56 s (42 atoms, 10 k-points, 4 steps) on 16 vCPUs (Intel Xeon), summing to 3.7 min.", "r²SCAN single point, 13 runs: from 6 s (7 atoms, 90 k-points) to 49 s (28 atoms, 18 k-points, cell with vacuum) on 4 vCPUs (Intel Xeon), summing to 6.1 min.", "r²SCAN single point, 4 runs (cell with vacuum): from 20 s to 41 s (both of those: 42 atoms, 9 k-points) on 16 vCPUs (Intel Xeon), summing to 1.9 min.", "r²SCAN single point with band energies, 4 runs (cell with vacuum): from 39 s (42 atoms, 9 k-points, bands at 16 k-points) to 98 s (56 atoms, 12 k-points, bands at 21 k-points) on 16 vCPUs (Intel Xeon), summing to 3.9 min.", "r²SCAN single point with band energies, 2 runs (7 atoms, bands at 1 k-point): 5 s (45 k-points) and 5 s (54 k-points) on 4 vCPUs (Intel Xeon).", "HSE06 single point with band energies (7 atoms, 45 k-points, bands at 1 k-point): 13 s on 16 vCPUs (Intel Xeon).", "HSE06 single point, 4 runs (cell with vacuum): from 37 s (21 atoms, 8 k-points) to 75 s (42 atoms, 4 k-points) on 16 vCPUs (Intel Xeon), summing to 3.3 min.", "Together these used 6.2 vCPU-hours.", "These runs were for 4 cuts of its faces together."]}}